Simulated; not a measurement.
{"formula": "Tl2SnTeSe5", "space_group": "Cmc2_1", "property": "relaxed structure and formation energy", "method": {"name": "r²SCAN+rVV10", "program": "our DFT code"}, "notes": ["A learned potential took the relaxation's first steps, and DFT finished it. No distortion of lower symmetry was looked for, except any that an order of spins or orbitals brings, so the crystal may be unstable against one.", "The values with spin–orbit coupling rest on a further run, with no atom moved. All the others leave it out. In our tests on six compounds, our DFT code and VASP differed by 0.01 eV per atom on average in the coupling's effect on the formation energy.", "Without spin–orbit coupling, which lowers free atoms of Tl, Pb, Bi and Po, the cohesive energy is too high.", "A label such as Tl1 counts that element's sites, in the structure's order.", "Our list of phases has no other structure of this formula, so none was compared.", "Its band edges weren't searched for again with spin–orbit coupling, so its gap with that may be too wide. Its two gaps alone don't show whether spin–orbit coupling has inverted the bands."], "caution": "Some of these results are doubtful; see the notes after them.", "values": {"formation_energy_eV_per_atom": -0.323, "energy_above_hull_meV_per_atom": 11, "cohesive_energy_eV_per_atom": 3.01, "band_gap_eV": 0.2, "gap_is_direct": false, "least_direct_gap_eV": 0.3, "density_g_per_cm3": 6.69, "volume_Å3_per_atom": 28.97, "magnetic_order": "none", "formation_energy_with_spin_orbit_eV_per_atom": -0.29, "band_gap_with_spin_orbit_eV": 0.12, "least_direct_gap_with_spin_orbit_eV": 0.23, "dimensions_of_bonding": 3, "is_polar": true, "nearest_neighbours_Å": {"Sn–Se": 2.48, "Te–Se": 2.49, "Tl–Se": 3.11}, "neighbours": {"Tl1": "8 Se at 3.27 to 3.49 Å", "Tl2": "7 Se at 3.11 to 3.47 Å [1 more Se at 4.07 Å]", "Sn": "4 Se (1 at 2.48, 1 at 2.56 and 2 at 2.61 Å) [SnSe₄ tetrahedron, angles 102 to 116°]", "Te": "5 Se (1 at 2.49, 2 at 2.74 and 2 at 3.05 Å)", "Se1": "2 Sn at 2.61 Å (102° apart) and 1 Tl at 3.49 Å", "Se2": "2 Te at 2.74 Å (96° apart) and 3 Tl (2 at 3.25 and 1 at 3.31 Å)", "Se3": "1 Sn at 2.56 Å, 2 Te at 3.05 Å and 3 Tl (1 at 3.47 and 2 at 3.49 Å)", "Se4": "1 Te at 2.49 Å and 4 Tl (2 at 3.24 and 2 at 3.27 Å)", "Se5": "1 Sn at 2.48 Å and 4 Tl (2 at 3.11 and 2 at 3.38 Å)"}, "shortest_distances_of_other_pairs_Å": {"Tl–Sn": 3.98}, "lowest_mixture_of_other_formulas": [{"formula": "Tl2TeSe3", "space_group": "Pnma", "share_of_atoms": 0.667, "formation_energy_eV_per_atom": -0.279, "structure_is_by_analogy": true}, {"formula": "SnSe2", "space_group": "P-3m1", "share_of_atoms": 0.333, "formation_energy_eV_per_atom": -0.443, "structure_is_from": "the Materials Project"}], "energy_above_that_mixture_meV_per_atom": 11}, "structure": {"cell": {"a": 4.07, "b": 18.999, "c": 13.486}, "sites": [["Tl", "4a", 0, 0.1141, 0], ["Tl", "4a", 0, 0.1338, 0.369], ["Sn", "4a", 0, 0.4408, 0.2587], ["Te", "4a", 0, 0.2221, 0.656], ["Se", "4a", 0, 0.0404, 0.6402], ["Se", "4a", 0, 0.2878, 0.0211], ["Se", "4a", 0, 0.3126, 0.3169], ["Se", "4a", 0, 0.3516, 0.6833], ["Se", "4a", 0, 0.4865, 0.9112]], "relaxed_in": "r²SCAN+rVV10", "before_relaxation": {"source": "a calculated one from the Alexandria database", "space_group": "Cmc2_1", "cell": {"a": 4.124, "b": 19.507, "c": 13.827}, "sites": [["Tl", "4a", 0, 0.1155, 0], ["Tl", "4a", 0, 0.1326, 0.3643], ["Sn", "4a", 0, 0.4399, 0.254], ["Te", "4a", 0, 0.2196, 0.6519], ["Se", "4a", 0, 0.0433, 0.6364], ["Se", "4a", 0, 0.288, 0.0188], ["Se", "4a", 0, 0.3128, 0.3078], ["Se", "4a", 0, 0.3475, 0.6802], ["Se", "4a", 0, 0.4881, 0.9038]]}}, "notes_on_the_results": {"notes": ["The hull is built from a list of measured and predicted phases of these elements, in the same method. Most of those were relaxed by a learned potential and then loosely by DFT, which in a few left the potential's cell as it was. Where a further search of such a phase's structure and magnetic order ended lower and lowers the hull, that result counts.", "With a gap as narrow as this crystal's, r²SCAN+rVV10 can put the wrong valley lowest, as it does in Ge.", "Through its 8 Se, Tl1 shares faces with 2 Tl, edges with 4 Tl, 2 Sn and 3 Te, and corners with 4 Tl, 2 Sn and 2 Te. Through its 7 Se, Tl2 shares faces with 2 Tl, edges with 4 Tl and 3 Te, and corners with 4 Tl, 3 Sn and 2 Te. Through its 4 Se, Sn shares edges with 2 Tl, and corners with 5 Tl, 2 Sn (Sn–Se–Sn 102°) and 2 Te. Through its 5 Se, Te shares edges with 6 Tl and 2 Te, and corners with 4 Tl and 2 Sn.", "The formation energy is relative to hcp Tl, grey Sn, trigonal Te and trigonal Se.", "No moments survive from a start with parallel spins.", "The band gap is indirect, from a point near k = (0.06, 1, 0) to a point near k = (0, 0.33, 0). At their nearest, the two edges' k-points lie 0.24 Å⁻¹ apart. The least direct gap lies at a point near k = (0.05, 1, 0). Here k is in the reciprocal axes of the conventional cell.", "In r²SCAN+rVV10, a gap as narrow as this crystal's is often half the real one, or less."], "on_the_method": {"known_error": "On compounds with a large volume per atom in our tests, it missed measured formation enthalpies by 0.06 eV per atom and volumes by 1.7% on average. Its competing phases and elements may have used any of our builds. Put on one zero, their energies agreed within 0.13 meV per atom in nine of ten, but about one magnetic run in fifty ended in another state."}}, "run_times": {"relaxation_and_ground_state": ["The learned potential PET-MAD, first guess at the structure, which DFT may not use (18 atoms): 18 s on 4 vCPUs (AMD EPYC).", "Our DFT code, r²SCAN+rVV10 single point, 4 runs (18 atoms): from 29 s (24 k-points) to 61 s (24 k-points, spin-polarised, light settings) on 4 vCPUs (Intel Xeon), summing to 2.7 min.", "Our DFT code, r²SCAN+rVV10 relaxation, 2 runs (18 atoms): 32 s (80 k-points, 4 steps) and 1.7 min (40 k-points, 13 steps) on 16 vCPUs (Intel Xeon).", "Our DFT code, r²SCAN+rVV10 single point with band energies, 5 runs (18 atoms, 80 k-points): from 19 s (bands at 7 k-points) to 68 s (bands at 50 k-points) on 16 vCPUs (Intel Xeon), summing to 3.5 min.", "Our DFT code, r²SCAN+rVV10+SOC single point with band energies (18 atoms, 24 k-points, bands at 15 k-points): 59 s on 16 vCPUs (Intel Xeon).", "Together these used 2.0 vCPU-hours."]}}